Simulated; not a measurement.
{"formula": "MnCo3", "space_group": "P-6m2", "property": "surface energy and work function", "of": {"face": "(1 0 -1 1)", "terminations": ["Mn, with Co at 0.16 Å beneath it as cut", "Co, with Co at 0.20 Å and Co at 1.12 Å beneath it as cut"]}, "method": {"name": "r²SCAN on a slab", "program": "dft", "known_error": "In our r²SCAN tests on four faces of Fe and Ni, work functions were 0.25 to 1.0 eV too low, and Fe's mean surface energy matched measurement; other magnets' are untested."}, "notes": ["The slab was started in the crystal's magnetic order, and no other was tried at the face.", "The surface stress is rough: in our test on one face of a metal, it went from 0.8 to 1.9 N/m with the mesh and the thickness.", "The moments are sizes, for each element's outermost atoms, however deep those lie. Each is within a sphere whose radius is about 0.4 of its atom's shortest bond, so a change in that bond at the face changes the value by that alone.", "The cut breaks 41.8 Co–Co (2.44 to 2.56 Å), 9.3 Mn–Co (2.58 Å) and 9.3 Mn–Mn (2.56 Å) bonds per nm², for the two new faces together.", "The slab's two sides differ, so its energy and stress are their means, and any pair of numbers is in the order of the terminations.", "The slab is bare and stoichiometric. A learned potential (PET-OMat) chose its cut and starting positions, from which r²SCAN relaxed it, with its middle held. A reconstruction may have been missed, and no other thickness was tried.", "The remaining notes are on the crystal's structure and ground state.", "r²SCAN puts the magnetic metals Cr, Fe and Co too low in energy beside many of their compounds, so one that has been made can seem unstable, most of all where that element is among its competing phases.", "r²SCAN can give a metal moments that are too large, or that the real one lacks, and can choose the wrong order."], "caution": "The crystal's structure or ground state is in some doubt; see the notes after the results.", "structure": {"cell": {"a": 2.564, "c": 8.103}, "sites": [["Mn", "1a", 0, 0, 0], ["Co", "1b", 0, 0, 0.5], ["Co", "2h", "1/3", "2/3", 0.2607]], "relaxed_in": "r²SCAN", "starting_structure": "a calculated one from the Alexandria database", "slab": {"atoms": 20, "thickness_A": 10.7, "surface_cell": {"a": 2.56, "b": 8.5, "gamma": 81.3}}}, "values": {"mean_surface_energy_J_per_m2": 1.96, "work_function_eV": [4.1, 4.69], "mean_tensile_surface_stress_averaged_over_directions_N_per_m": 0.4, "outer_atoms_move_out_from_slab_middle_A": [{"Mn": 0.28}, {"Co": -0.24}], "moment_within_spheres_of_topmost_atoms_μB": [{"Mn": 3.93, "Co": 2.01}, {"Mn": 3.7, "Co": 1.96}], "their_moment_within_spheres_in_the_crystal_μB": [{"Mn": 3.44, "Co": 1.94}, {"Mn": 3.44, "Co": 1.94}]}, "ground_state": {"method": "r²SCAN", "program": "dft", "energy_above_hull_meV_per_atom": 247, "magnetic_order": "ferromagnetic"}, "notes_on_the_results": {"notes": ["Another cut of this face gives 1.83 J/m², as the mean of its two sides.", "The remaining notes are on the crystal's structure and ground state.", "Another structure of this formula, one from the Materials Project in space group Pm-3m, lies 105 meV per atom below the crystal."]}, "run_times": {"this_property": ["The learned potential PET-OMat, first guess at the structure, which DFT may not use (4 atoms): 9 s on 4 vCPUs (AMD EPYC).", "The learned potential PET-OMat, screening and relaxations of candidate slabs, 3 runs (at most 96 atoms): from 27 s (1 face) to 2.1 min (14 faces) on 16 vCPUs, summing to 3.0 min.", "r²SCAN relaxation in a fixed cell, 4 runs (spin-polarised, cell with vacuum): from 11 s (8 atoms, 225 k-points, 4 steps) to 6.5 min (20 atoms, 75 k-points, 6 steps) on 16 vCPUs, summing to 13 min.", "r²SCAN single point, 4 runs (spin-polarised): from 22 s (4 atoms, 3,872 k-points) to 2.9 min (4 atoms, 4,774 k-points) on 4 vCPUs (AMD EPYC), summing to 5.3 min.", "r²SCAN single point, 3 runs (20 atoms, 154 k-points, spin-polarised, cell with vacuum): 1.8 to 5.1 min each on 16 vCPUs, summing to 9.0 min.", "Together these used 7.1 vCPU-hours.", "These runs were for 4 cuts of its faces together."]}}